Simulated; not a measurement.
{"formula": "KGaBiH", "space_group": "P3m1", "property": "band gap", "method": {"name": "HSE06, without phonons or spin–orbit coupling, but for the values that name the coupling", "program": "dft", "known_error": "In our tests on 27 semiconductors to which it gave under 1 eV, HSE06 missed the measured gap by 0.2 eV on average."}, "notes": ["The change that spin–orbit coupling makes to the gap is from HSE06 made self-consistent with it.", "In our tests on 16 gaps under 4 eV, HSE06 with the coupling was 0.2 eV narrower than measured on average, and it can be 1 eV narrower in an ionic crystal."], "caution": "Some of these results are doubtful; see the notes after them.", "structure": {"cell": {"a": 4.448, "c": 5.894}, "sites": [["K", "1a", 0, 0, 0], ["Ga", "1b", "1/3", "2/3", 0.3875], ["Bi", "1c", "2/3", "1/3", 0.5565], ["H", "1b", "1/3", "2/3", 0.1105]], "relaxed_in": "r²SCAN+rVV10", "starting_structure": "a calculated one from the Alexandria database"}, "values": {"band_gap_eV": 0.45, "gap_type": "direct", "valence_top_at": "A", "conduction_bottom_at": "A", "least_direct_gap_eV": 0.45, "band_gap_with_spin_orbit_eV": 0.0}, "ground_state": {"method": "r²SCAN+rVV10", "program": "dft", "energy_above_hull_meV_per_atom": 0, "band_gap_eV": 0.21, "band_gap_with_spin_orbit_eV": 0.0, "magnetic_order": "none"}, "notes_on_the_results": {"notes": ["With the coupling, any gap is under 0.05 eV."]}, "run_times": {"this_property": ["HSE06 single point (4 atoms, 144 k-points): 6 s on 16 vCPUs (AMD EPYC).", "HSE06 single point with band energies (4 atoms, 144 k-points, bands at 3 k-points): 13 s on 16 vCPUs (AMD EPYC).", "HSE06+SOC single point with band energies (4 atoms, 144 k-points, bands at 1 k-point): 1.7 min on 16 vCPUs (Intel Xeon).", "Together these used 32 vCPU-minutes."]}}